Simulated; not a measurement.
{"formula": "Cu2Zn7Ga2", "space_group": "C2/m", "property": "plasma frequency and Fermi velocity", "method": {"name": "r²SCAN", "program": "The DFT code and BoltzTraP2 26.3.1", "known_error": "In our tests on 28 metals, its plasma frequencies missed the measured ones by 13% in the median and were mostly too high, most of all in the magnets Fe and FeSn, at 1.7 and 2.6 times the measured."}, "notes": ["BoltzTraP2 interpolated the bands from 8094 irreducible k-points. The sums over the Fermi surface are at 300 K, without spin–orbit coupling. The plasma frequency is Drude's, unscreened. All electrons are taken to have one mean free path λ, which isn't calculated. Correlations that make electrons heavier are left out."], "structure": {"cell": {"a": 6.5, "b": 7.629, "c": 6.494, "beta": 102.17}, "sites": [["Cu", "4i", 0.3874, 0, 0.1546], ["Zn", "2a", 0, 0, 0], ["Zn", "4i", 0.1308, 0, 0.3916], ["Zn", "8j", 0.2201, 0.3153, 0.1796], ["Ga", "4h", 0, 0.3158, 0.5]], "relaxed_in": "r²SCAN", "starting_structure": "a calculated one from the Alexandria database"}, "values": {"plasma_frequency_eV": 6.99, "rms_fermi_velocity_1e5_m_per_s": 10.4, "resistivity_times_mean_free_path_1e-16_ohm_m2": 11.2, "lowest_plasma_frequency_eV": 6.11, "highest_plasma_frequency_eV": 7.7, "resistivity_times_mean_free_path_along_best_axis_1e-16_ohm_m2": 9.35, "resistivity_times_mean_free_path_along_worst_axis_1e-16_ohm_m2": 14.3}, "ground_state": {"method": "r²SCAN", "program": "dft", "energy_above_hull_meV_per_atom": 72, "magnetic_order": "none"}, "notes_on_the_results": {"notes": ["The plasma frequency is 7.70 eV along b, 7.07 at 17° from [101] and 6.11 at 17° from [10−1], with a root mean square of 6.99. On their own k-mesh, these sums have 0.25 states per eV and atom at the Fermi level.", "The resistivity times λ is 9.35 × 10⁻¹⁶ Ω m² along b, 10.9 at 19° from [101] and 14.3 at 19° from [10−1], with a harmonic mean of 11.2."]}, "run_times": {"this_property": ["r²SCAN single point with band energies, 14 runs (11 atoms, 288 k-points): from 11 s (bands at 130 k-points) to 48 s (bands at 1,619 k-points) on 16 vCPUs (AMD EPYC), summing to 7.1 min.", "BoltzTraP2, band interpolation and Boltzmann transport, 4 runs (11 atoms, 6 bands): from 11 s (944 irreducible k-points) to 46 s (2,741 irreducible k-points) on 4 vCPUs (AMD EPYC), summing to 84 s.", "BoltzTraP2, band interpolation and Boltzmann transport (11 atoms, 6 bands, 8,094 irreducible k-points): 2.7 min on 32 vCPUs (Intel Xeon).", "Together these used 3.4 vCPU-hours."]}}